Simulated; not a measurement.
{"formula": "BaCuTeF", "space_group": "P4/nmm", "property": "vacancy", "of": {"defect": "F vacancy", "charge": 0}, "method": {"name": "r²SCAN supercell, relaxed in a fixed cell", "program": "dft", "known_error": "In 25 pure metals the vacancy's energy was 0.3 eV from the measured one on average and up to 1.1 eV off, and five vacancies other than O's in compounds with a gap were 0.2 to 1.1 eV too low; no alloy or metallic compound was checked, and of magnetic compounds only two oxides, whose O vacancies were 0.3 and 0.9 eV too high."}, "notes": ["It is in a supercell of 64 atoms that repeats every 12.5 Å.", "In the compound the chemical potential of F is at most its element's, and wherever it is lower, the vacancy costs less by as much.", "Only the neutral defect was calculated, though in a crystal with a gap a charged one may cost less.", "The values leave out spin–orbit coupling.", "The remaining notes are on the crystal's structure and ground state.", "r²SCAN puts Cu's and Ag's filled d levels too high, so such a compound's gap is typically 0.6 to 1.1 eV too narrow, and can close.", "With spin–orbit coupling a gap in r²SCAN is usually too narrow, so it needn't be nearer the real one than the gap without."], "caution": "Some of these results are doubtful; see the notes after them.", "values": {"formation_energy_with_its_atom_put_in_its_element_eV": 6.49, "the_same_with_no_atom_moved_eV": 6.53, "element_as": "F₂ molecules", "change_of_net_moment_muB": 1.0}, "structure": {"origin_choice": 2, "cell": {"a": 4.422, "c": 9.415}, "sites": [["Ba", "2c", 0.25, 0.25, 0.3433], ["Cu", "2a", 0.75, 0.25, 0], ["Te", "2c", 0.25, 0.25, 0.8401], ["F", "2b", 0.75, 0.25, 0.5]], "relaxed_in": "r²SCAN", "starting_structure": "a calculated one from the Materials Project"}, "ground_state": {"method": "r²SCAN", "program": "dft", "energy_above_hull_meV_per_atom": 0, "magnetic_order": "none"}, "notes_on_the_results": {"notes": ["Relaxing moves the nearest atoms: 4 Ba by 0.06 Å outwards; 4 F by 0.04 Å outwards.", "The crystal's gap in r²SCAN is 1.23 eV, and the vacancy leaves 1.0 electrons in it, about 0.8 eV above the valence band.", "A learned potential (PET-OMat) gave DFT its first guess. It finds the crystal itself ready to distort, which may be its own error, so it didn't look for other minima, and one may be lower."]}, "run_times": {"this_property": ["The learned potential PET-OMat, relaxations of a supercell with a vacancy (63 atoms, 1 defect position): 57 s on 16 vCPUs (AMD EPYC).", "r²SCAN relaxation in a fixed cell, 3 runs (9 k-points): from 36 s (63 atoms, 4 steps) to 54 s (63 atoms, spin-polarised, 4 steps) on 16 vCPUs (AMD EPYC), summing to 2.2 min.", "r²SCAN single point, 4 runs (63 atoms, spin-polarised): from 38 s (9 k-points) to 54 s (16 k-points) on 16 vCPUs (AMD EPYC), summing to 3.0 min.", "r²SCAN single point (8 atoms, 72 k-points): 7 s on 4 vCPUs (AMD EPYC).", "r²SCAN single point (8 atoms, 128 k-points): 6 s on 4 vCPUs (AMD EPYC).", "Together these used 1.7 vCPU-hours.", "Its runs, timed or not, include those on the perfect crystal, but not any shared ones behind its element's energy."]}}